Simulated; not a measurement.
{"formula": "WMoTe3Se", "space_group": "P3m1", "property": "electronic permittivity and Born charges", "method": {"name": "HSE06 perturbation theory, with the ions held, on the structure from r²SCAN+rVV10", "program": "dft", "known_error": "In our tests of HSE06 on 19 crystals without moments, the electronic permittivity was typically 2% from the measured one, and at worst 35% too low."}, "notes": ["The structure's stability wasn't tested in HSE06.", "The remaining notes are on the crystal's structure and ground state.", "The ground state's two gaps alone don't show whether spin–orbit coupling has inverted the bands.", "With spin–orbit coupling a gap in r²SCAN+rVV10 is usually too narrow, unless the bands are inverted, so it needn't be nearer the real one than the gap without."], "caution": "Some of these results are doubtful; see the notes after them.", "structure": {"cell": {"a": 3.474, "c": 27.92}, "sites": [["W", "1a", 0, 0, 0], ["W", "1b", "1/3", "2/3", 0.2434], ["Mo", "1a", 0, 0, 0.5001], ["Mo", "1b", "1/3", "2/3", 0.7566], ["Te", "1a", 0, 0, 0.1781], ["Te", "1a", 0, 0, 0.3088], ["Te", "1a", 0, 0, 0.6914], ["Te", "1a", 0, 0, 0.8217], ["Te", "1b", "1/3", "2/3", 0.4349], ["Te", "1b", "1/3", "2/3", 0.5653], ["Se", "1b", "1/3", "2/3", 0.0576], ["Se", "1b", "1/3", "2/3", 0.9424]], "relaxed_in": "r²SCAN+rVV10", "starting_structure": "a calculated one from the Alexandria database"}, "values": {"electronic_permittivity": null, "refractive_index": null, "principal_refractive_indices": null, "birefringence": null, "reflectance_below_the_gap": null, "electronic_polarisability_Å3_per_formula_unit": null, "electronic_permittivity_tensor": null, "born_charges_e": null}, "ground_state": {"method": "r²SCAN+rVV10", "program": "dft", "energy_above_hull_meV_per_atom": 34, "magnetic_order": "none"}, "notes_on_the_results": {"notes": ["The numbers that follow are only as calculated, and are too unsure to count as results. The response to a field didn't converge with the k-points of our usual mesh, and no finer one was run.", "Electronic permittivity ε∞, with the ions held: 16.73 in the plane of a and b and 7.54 along c, with a mean of 13.67. Well below the gap and above the vibrations, the mean gives a refractive index of 3.697, and the birefringence is 1.345, with the lower index for a field along c.", "Born charges in e, as means over directions, with their range over an element's sites: W −2.14 to −1.07, Mo −2.58 to −2.57, Te +1.06 to +1.29, Se +0.54.", "Where the gap without exact exchange is narrow or closed, as it is here, HSE06's electronic permittivity can be far off.", "Spin–orbit coupling more than halves the gap in r²SCAN+rVV10, so these values, which leave it out, may be far off.", "The remaining notes are on the crystal's structure and ground state.", "In r²SCAN+rVV10, a gap as narrow as this crystal's is often half the real one, or less."]}, "run_times": {"this_property": ["HSE06 single point (12 atoms, 49 k-points): 30 s on 16 vCPUs (AMD EPYC).", "HSE06 DFPT permittivity and Born charges with their ground state (12 atoms, 49 k-points): 9.7 min on 32 vCPUs (Intel Xeon).", "Together these used 5.3 vCPU-hours."]}}